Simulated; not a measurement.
{"formula": "LiCl", "space_group": "Fm-3m", "property": "the elastic constants, and the bulk, shear and Young's moduli, in HSE06+D3", "method": {"name": "small strains in HSE06, starting from the crystal as relaxed in HSE06+D3", "program": "dft", "run_in": "HSE06+D3", "as_run": ["The DFT code strained the relaxed crystal in HSE06+D3. Its stresses are corrected for a coarse k-mesh by runs of r²SCAN+rVV10."], "in_general": "The crystal is relaxed in HSE06, with D3 dispersion if its ground state is in HSE06+D3 or has layers, chains or molecules, and strained slightly along each independent direction, in its magnetic order. Each cell's atoms are relaxed on a coarse k-mesh, and r²SCAN's change of stress on a fine one corrects for that, except in magnetic, correlated or nearly gapless insulators. The moduli are Hill's means at 0 K. The DFT code relaxes the crystal and each strained cell's atoms, and gives the stresses. Our own scripts combine them and fit the constants."}, "notes": ["The DFT code strained the relaxed crystal in HSE06+D3. Its stresses are corrected for a coarse k-mesh by runs of r²SCAN+rVV10."], "values": {"bulk_modulus_in_HSE06+D3_in_GPa": 39, "shear_modulus_in_HSE06+D3_in_GPa": 28, "Young's_modulus_in_HSE06+D3_in_GPa": 68}, "structure": {"cell": {"a": 4.996}, "sites": [["Li", "4a", 0, 0, 0], ["Cl", "4b", 0.5, 0.5, 0.5]], "relaxed_in": "HSE06+D3", "starting_structure": "a measured one from the Crystallography Open Database"}, "notes_on_the_results": {"notes": ["Elastic constants in GPa (atoms relaxed under strains of about 1%): C₁₁ = 73.6, C₁₂ = 22.4, C₄₄ = 30.2.", "A polycrystal, by Hill's mean: bulk modulus 39.5 GPa, shear modulus 28.3 GPa, Young's modulus 68.4 GPa, Poisson's ratio 0.21.", "Held at the hybrid's lattice and not its own, and with its atoms relaxed, r²SCAN+rVV10 gives a bulk modulus of 45.7 GPa and a shear modulus of 30.4 GPa."]}, "run_times": {"this_calculation": ["r²SCAN+rVV10 relaxation in a fixed cell for the elastic constants, 3 runs (2 atoms, 8×8×8 k-mesh, 1 step): 5 to 14 s each on 4 vCPUs (Intel Xeon), summing to 32 s.", "HSE06+D3 relaxation in a fixed cell for the elastic constants, 2 runs (2 atoms, 5×5×5 k-mesh, 1 step): 3 to 25 s each on 16 vCPUs (Intel Xeon).", "r²SCAN+rVV10 single point for the elastic constants, 4 runs (2 atoms): from 3 s (5×5×5 k-mesh) to 9 s (8×8×8 k-mesh) on 4 vCPUs (Intel Xeon), summing to 25 s.", "Together these used 11 vCPU-minutes."]}}